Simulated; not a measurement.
{"formula": "Rb2Bi2(SeO3)3F2", "space_group": "Cm", "property": "refractive index and optical absorption", "method": {"name": "r²SCAN with spin–orbit coupling, by independent particles, with the shift that would give HSE06's gap without the coupling, and without excitons, local fields or phonons", "program": "dft", "known_error": "In our tests it missed 15 measured gaps of compounds of Tl, Pb or Bi by 0.4 eV on average, mostly too low, and eight refractive indices were 4% too high."}, "notes": ["Each transition is smeared by 0.1 eV, which limits how well an onset is placed.", "Local fields, which are strong in a molecule or a molecular ion, would lower the index most along its bonds, and can halve the birefringence.", "The remaining notes are on the crystal's structure and ground state.", "With spin–orbit coupling a gap in r²SCAN is usually too narrow, so it needn't be nearer the real one than the gap without."], "structure": {"cell": {"a": 13.189, "b": 5.971, "c": 7.719, "beta": 92.91}, "sites": [["Rb", "2a", 0, 0, 0], ["Rb", "2a", 0.4246, 0, 0.3419], ["Bi", "2a", 0.1151, 0, 0.5226], ["Bi", "2a", 0.7115, 0, 0.1821], ["Se", "2a", 0.3088, 0, 0.8973], ["Se", "2a", 0.6117, 0, 0.7498], ["Se", "2a", 0.8432, 0, 0.5623], ["O", "2a", 0.1878, 0, 0.8135], ["O", "2a", 0.5843, 0, 0.9635], ["O", "2a", 0.9415, 0, 0.4246], ["O", "4b", 0.0378, 0.2849, 0.6683], ["O", "4b", 0.2723, 0.2842, 0.4775], ["O", "4b", 0.3092, 0.2237, 0.0357], ["F", "4b", 0.0973, 0.2522, 0.2669]], "relaxed_in": "r²SCAN", "starting_structure": "a measured one from the Crystallography Open Database"}, "values": {"refractive_index_at_long_wavelengths": 1.93, "electronic_permittivity": 3.74, "refractive_index_at_589_nm": 1.99, "refractive_index_at_589_nm_by_polarisation": {"at 34° from a": 1.93, "at 37° from c": 2.01, "along b": 2.03}, "birefringence_at_long_wavelengths": 0.093, "birefringence_at_589_nm": 0.104, "abbe_number": 22, "onset_of_direct_absorption_at_1_per_μm_eV": 3.93, "onset_above_band_gap_eV": 0.09, "onset_of_direct_absorption_at_10_per_μm_eV": 4.29, "direct_absorption_at_589_nm_per_μm": 0, "efficiency_of_an_ideal_solar_cell_0.5_μm_thick_by_direct_absorption_percent": 0.1}, "ground_state": {"method": "r²SCAN", "program": "dft", "energy_above_hull_meV_per_atom": 0, "magnetic_order": "none"}, "notes_on_the_results": {"notes": ["Every transition is moved up by 0.75 eV, which without the coupling would make the least direct gap 4.55 eV, as in HSE06. The coupling narrows r²SCAN's least direct gap by 0.67 eV, to 3.13 eV, which the shift makes 3.87 eV. It narrows r²SCAN's band gap by 0.69 eV, and the same change turns the 4.53 eV in HSE06 into 3.84 eV.", "The polarisations' onsets lie close together: their spread, from where one reaches 1 per μm to where all do, is 0.05 eV.", "Up to 11 eV, the mean ε₂, smoothed, has a peak of 4.1 at 6.8 eV.", "Without the coupling, by the same functional and shift, absorption would reach 1 per μm at 4.87 eV, which is 0.34 eV above its band gap of 4.53 eV; the spread between polarisations would be 0.13 eV; the index at 589 nm would be 1.95; the Abbe number would be 27.9; a film's efficiency would be 0.0%.", "The remaining notes are on the crystal's structure and ground state.", "Without spin–orbit coupling, a wide gap in r²SCAN of an oxide of Bi is typically within about 10% of the measured edge of absorption."]}, "run_times": {"this_property": ["r²SCAN single point (18 atoms, 36 k-points): 13 s on 4 vCPUs (AMD EPYC).", "HSE06 single point with band energies (18 atoms, 30 k-points, bands at 6 k-points): 57 s on 16 vCPUs (AMD EPYC).", "r²SCAN+SOC single point with band energies (18 atoms, 36 k-points, with a search for the band edges over many further k-points): 36 s on 16 vCPUs (AMD EPYC).", "r²SCAN+SOC single point with independent-particle optics (18 atoms, 36 k-points, 972-point k-mesh for the optics, 124 empty bands): 78 min on 16 vCPUs (AMD EPYC).", "r²SCAN single point with independent-particle optics (18 atoms, 36 k-points, 972-point k-mesh for the optics, 62 empty bands): 4.8 min on 16 vCPUs (AMD EPYC).", "r²SCAN single point with independent-particle optics (18 atoms, 60 k-points, 62 empty bands): 9.3 min on 4 vCPUs (AMD EPYC).", "Together these used 23 vCPU-hours."]}}